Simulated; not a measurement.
{"material": "monolayer TiS₃ on Os(0001)", "family": "contacts to monolayer semiconductors", "design": {"channel": "TiS3", "contact": "Os", "face": null}, "system": "monolayer TiS₃ on Os(0001)", "channel": "TiS₃", "contact": "Os", "contact_structure": "hcp", "contact_face": "(0001)", "method": "One unstrained sheet on a slab of the contact, relaxed in r²SCAN+rVV10 by our DFT code, with 0.1 eV of Gaussian smearing, from a structure that the learned potential PET-MAD had chosen and relaxed. The free sheet's HSE06 band edges, with spin–orbit shifts from r²SCAN in VASP, are placed by the electrostatic potential at the sheet's innermost atoms. The values are the cells' weighted mean.", "check_against_measurements": {"summary": "Against published spectra of 18 monolayers on clean conductors (such as those of Bruix et al.), hole barriers were 0.20 eV off (root mean square, and 0.64 at worst), and the change from one channel to another 0.13 eV off, while three monolayer transistors' electron barriers (Xing et al. and Liu et al.) were 0.16 to 0.63 eV under the calculated ones. The change from one contact to another is much less sure: in those spectra it was 0.23 eV off, no better than predicting no change (0.20), and in devices, mostly of thicker flakes that were calculated as one sheet, it was 0.34 eV off against 0.42, a gain that rests on one laboratory's series, with only 5 of 14 large calculated changes measured at half their size or more. One more measured contact gave no result, as its relaxation didn't settle. A later comparison, with one spectrum each of MoSSe, WSSe, PtTe₂, phosphorene, arsenene and PbI₂ (such as that of Sakano et al.), was worse: their hole barriers were 0.38 eV off (0.73 for phosphorene), and a change of channel 0.41 eV, against 0.73 for predicting none. Beyond those, only the dichalcogenides of Mo and W, PtSe₂, InSe and GaSe were compared. The other properties, the metallic compounds and most of the other contacts weren't.", "properties": {"electron barrier": {"bar": "missed, with an error of 0.23 eV in a change of contact in spectra, against 0.20 for predicting no change, though it met the bar in devices and, over all the spectra, for a change of channel", "least_change_taken_as_resolved": "0.45 eV"}, "hole barrier": {"bar": "missed, with an error of 0.23 eV in a change of contact in spectra, against 0.20 for predicting no change, though it met the bar in devices and, over all the spectra, for a change of channel", "least_change_taken_as_resolved": "0.45 eV"}}, "failed": {"a barrier's change between two contacts, against spectra": "an error in a change of 0.23 eV, against a bar of 0.40 and 0.20 for predicting no change, though it beat that against devices"}}, "limits": "This is an ideal, clean and static contact to an undoped sheet, unlike a metal that is evaporated straight onto one. The free sheet's edges are moved rigidly, which leaves out the contact's screening of the gap and the mixing of their states. Barriers read from transistors can be far lower. Only pure Fe, Co and Ni have spin, and no charge density wave is looked for, though a contact's free top layer can relax into one. The sheet can shift one thin slab's work function by up to about 0.3 eV.", "caution": "Some of these results are doubtful; see the notes after them.", "definitions": "The electron barrier is the sheet's conduction edge less the Fermi level, and the hole barrier the Fermi level less its valence edge. The spacing is between the two facing planes of atoms. The work of separation parts the two without letting either relax.", "free_sheet": {"structure": "ZrSe₃ type", "lattice_A": [3.401, 5.006], "ionisation_energy_eV": 5.817, "electron_affinity_eV": 4.702}, "values": {"electron_barrier_eV": 0.076, "hole_barrier_eV": 1.039, "work_function_of_slab_underside_eV": 5.422, "vacuum_level_change_on_adding_sheet_eV": -0.521, "rigid_work_of_separation_J_per_m2": 3.169, "spacing_between_outer_planes_A": 2.154}, "cells": [{"contact_thickness": "5 planes", "contact_strains": [0.0389, -0.0134], "area_A2": 119.18, "weight": 0.5, "values": {"electron_barrier_eV": 0.079, "hole_barrier_eV": 1.036, "work_function_of_slab_underside_eV": 5.405, "vacuum_level_change_on_adding_sheet_eV": -0.501, "rigid_work_of_separation_J_per_m2": 3.197, "spacing_between_outer_planes_A": 2.148}, "largest_force_eV_per_A": 0.008, "structure_from_learned_potential": {"cell_A": [[-6.802, 5.006, 0.0], [-10.203, -10.012, 0.0], [0.0, 0.0, 30.405]], "symbols": ["Ti", "Ti", "S", "S", "S", "S", "S", "S", "Ti", "Ti", "S", "S", "S", "S", "S", "S", "Ti", "Ti", "S", "S", "S", "S", "S", "S", "Ti", "Ti", "S", "S", "S", "S", "S", "S", "Ti", "Ti", "S", "S", "S", "S", "S", "S", "Ti", "Ti", "S", "S", "S", "S", "S", "S", "Ti", "Ti", "S", "S", "S", "S", "S", "S", "Os", "Os", "Os", "Os", "Os", "Os", "Os", "Os", "Os", "Os", "Os", "Os", "Os", "Os", "Os", "Os", "Os", "Os", "Os", "Os", "Os", "Os", "Os", "Os", "Os", "Os", "Os", "Os", "Os", "Os", "Os", "Os", "Os", "Os", "Os", "Os", "Os", "Os", "Os", "Os", "Os", "Os", "Os", "Os", "Os", "Os", "Os", "Os", "Os", "Os", "Os", "Os", "Os", "Os", "Os", "Os", "Os", "Os", "Os", "Os", "Os", "Os", "Os", "Os", "Os", "Os", "Os", "Os", "Os", "Os", "Os", "Os", "Os", "Os", "Os", "Os", "Os", "Os", "Os", "Os", "Os", "Os", "Os", "Os", "Os", "Os", "Os", "Os", "Os", "Os"], "positions_A": [[-21.524, -5.864, 21.856], [-19.744, -3.304, 19.058], [-21.515, -4.494, 17.824], [-19.832, -4.873, 23.37], [-21.523, -1.972, 17.849], [-19.761, -1.902, 23.405], [-21.408, -3.364, 20.975], [-19.803, -5.86, 20.085], [-18.123, -5.898, 21.895], [-16.274, -3.419, 19.295], [-17.829, -4.577, 17.794], [-16.414, -4.886, 23.396], [-18.397, -2.065, 17.32], [-16.394, -1.891, 23.356], [-18.096, -3.385, 20.922], [-16.393, -5.894, 20.189], [-18.084, -0.895, 21.876], [-16.619, 1.714, 19.152], [-18.286, 0.694, 17.413], [-16.408, 0.154, 23.355], [-18.255, 3.055, 17.816], [-16.438, 3.12, 23.292], [-18.128, 1.648, 20.944], [-16.441, -0.881, 19.994], [-14.672, -5.896, 21.942], [-13.039, -3.349, 19.2], [-14.636, -4.729, 17.91], [-12.968, -4.869, 23.397], [-14.729, -2.402, 17.53], [-13.02, -1.84, 23.335], [-14.664, -3.388, 21.03], [-12.956, -5.868, 20.13], [-14.748, -0.845, 21.852], [-12.895, 1.603, 19.331], [-14.957, 0.395, 17.287], [-13.024, 0.196, 23.305], [-14.832, 3.112, 17.262], [-13.049, 3.13, 23.32], [-14.798, 1.667, 20.821], [-13.104, -0.841, 20.09], [-11.326, -0.847, 21.824], [-9.678, 1.654, 19.023], [-11.489, 0.315, 17.795], [-9.623, 0.151, 23.317], [-11.482, 2.81, 17.82], [-9.637, 3.102, 23.365], [-11.252, 1.638, 20.95], [-9.596, -0.843, 19.994], [-7.927, -0.853, 21.812], [-6.034, 1.708, 19.313], [-7.788, 0.856, 17.32], [-6.238, 0.163, 23.311], [-8.203, 3.301, 17.518], [-6.206, 3.087, 23.397], [-7.939, 1.653, 20.835], [-6.243, -0.839, 20.068], [-0.064, 0.097, 15.488], [-2.284, 1.725, 15.47], [-2.442, -1.125, 15.479], [-4.546, 3.312, 15.504], [-4.691, 0.568, 15.504], [-4.877, -2.214, 15.501], [-5.072, -4.95, 15.478], [-7.012, 2.287, 15.585], [-7.139, -0.552, 15.543], [-7.331, -3.319, 15.551], [-7.538, -6.121, 15.568], [-9.456, 1.114, 15.497], [-9.631, -1.649, 15.504], [-9.829, -4.428, 15.557], [-10.054, -7.208, 15.486], [-12.041, -2.757, 15.566], [-12.273, -5.595, 15.525], [-14.556, -3.92, 15.66], [-7.684, 3.708, 13.415], [-3.149, 0.371, 13.415], [-3.338, -2.41, 13.415], [-5.416, 2.039, 13.415], [-5.605, -0.742, 13.415], [-5.794, -3.523, 13.415], [-12.786, -1.298, 13.415], [-7.873, 0.927, 13.415], [-8.062, -1.854, 13.415], [-8.251, -4.635, 13.415], [-8.44, -7.416, 13.415], [-10.329, -0.185, 13.415], [-10.518, -2.966, 13.415], [-10.707, -5.748, 13.415], [-10.896, -8.529, 13.415], [-12.974, -4.079, 13.415], [-13.163, -6.86, 13.415], [-15.431, -5.191, 13.415], [0.0, 0.0, 11.249], [-2.267, 1.669, 11.249], [-2.456, -1.112, 11.249], [-4.535, 3.337, 11.249], [-4.724, 0.556, 11.249], [-4.913, -2.225, 11.249], [-5.102, -5.006, 11.249], [-6.991, 2.225, 11.249], [-7.18, -0.556, 11.249], [-7.369, -3.337, 11.249], [-7.558, -6.118, 11.249], [-9.447, 1.112, 11.249], [-9.636, -1.669, 11.249], [-9.825, -4.45, 11.249], [-10.014, -7.231, 11.249], [-12.093, -2.781, 11.249], [-12.282, -5.562, 11.249], [-14.549, -3.894, 11.249], [-7.684, 3.708, 9.075], [-3.149, 0.371, 9.075], [-3.338, -2.41, 9.075], [-5.416, 2.039, 9.075], [-5.605, -0.742, 9.075], [-5.794, -3.523, 9.075], [-12.786, -1.298, 9.075], [-7.873, 0.927, 9.075], [-8.062, -1.854, 9.075], [-8.251, -4.635, 9.075], [-8.44, -7.416, 9.075], [-10.329, -0.185, 9.075], [-10.518, -2.966, 9.075], [-10.707, -5.748, 9.075], [-10.896, -8.529, 9.075], [-12.974, -4.079, 9.075], [-13.163, -6.86, 9.075], [-15.431, -5.191, 9.075], [0.0, 0.0, 7.0], [-2.267, 1.669, 7.0], [-2.456, -1.112, 7.0], [-4.535, 3.337, 7.0], [-4.724, 0.556, 7.0], [-4.913, -2.225, 7.0], [-5.102, -5.006, 7.0], [-6.991, 2.225, 7.0], [-7.18, -0.556, 7.0], [-7.369, -3.337, 7.0], [-7.558, -6.118, 7.0], [-9.447, 1.112, 7.0], [-9.636, -1.669, 7.0], [-9.825, -4.45, 7.0], [-10.014, -7.231, 7.0], [-12.093, -2.781, 7.0], [-12.282, -5.562, 7.0], [-14.549, -3.894, 7.0]]}, "structure_after_dft": {"cell_A": [[-6.802, 5.006, 0.0], [-10.203, -10.012, 0.0], [0.0, 0.0, 30.405]], "symbols": ["Ti", "Ti", "S", "S", "S", "S", "S", "S", "Ti", "Ti", "S", "S", "S", "S", "S", "S", "Ti", "Ti", "S", "S", "S", "S", "S", "S", "Ti", "Ti", "S", "S", "S", "S", "S", "S", "Ti", "Ti", "S", "S", "S", "S", "S", "S", "Ti", "Ti", "S", "S", "S", "S", "S", "S", "Ti", "Ti", "S", "S", "S", "S", "S", "S", "Os", "Os", "Os", "Os", "Os", "Os", "Os", "Os", "Os", "Os", "Os", "Os", "Os", "Os", "Os", "Os", "Os", "Os", "Os", "Os", "Os", "Os", "Os", "Os", "Os", "Os", "Os", "Os", "Os", "Os", "Os", "Os", "Os", "Os", "Os", "Os", "Os", "Os", "Os", "Os", "Os", "Os", "Os", "Os", "Os", "Os", "Os", "Os", "Os", "Os", "Os", "Os", "Os", "Os", "Os", "Os", "Os", "Os", "Os", "Os", "Os", "Os", "Os", "Os", "Os", "Os", "Os", "Os", "Os", "Os", "Os", "Os", "Os", "Os", "Os", "Os", "Os", "Os", "Os", "Os", "Os", "Os", "Os", "Os", "Os", "Os", "Os", "Os", "Os", "Os"], "positions_A": [[-21.506, -5.705, 21.732], [-19.783, -3.171, 18.993], [-21.564, -4.372, 17.794], [-19.826, -4.684, 23.254], [-21.492, -1.685, 17.787], [-19.819, -1.812, 23.368], [-21.525, -3.196, 20.776], [-19.794, -5.694, 19.998], [-18.126, -5.717, 21.788], [-16.245, -3.237, 19.274], [-17.768, -4.486, 17.739], [-16.422, -4.742, 23.323], [-18.427, -1.926, 17.268], [-16.4, -1.781, 23.425], [-18.115, -3.22, 20.864], [-16.378, -5.691, 20.096], [-18.086, -0.772, 21.912], [-16.654, 1.878, 19.451], [-17.86, 0.669, 17.818], [-16.407, 0.262, 23.439], [-18.174, 3.021, 17.84], [-16.346, 3.279, 23.362], [-18.173, 1.787, 21.142], [-16.385, -0.729, 20.134], [-14.684, -5.768, 21.87], [-12.957, -3.256, 19.252], [-14.577, -4.403, 17.833], [-13.002, -4.78, 23.408], [-14.575, -2.063, 17.895], [-12.974, -1.69, 23.454], [-14.652, -3.256, 21.052], [-12.93, -5.728, 20.115], [-14.71, -0.725, 21.946], [-12.786, 1.698, 19.433], [-14.961, 0.366, 17.049], [-12.975, 0.347, 23.401], [-14.862, 3.111, 17.245], [-12.957, 3.299, 23.31], [-14.712, 1.769, 20.931], [-13.024, -0.719, 20.199], [-11.275, -0.704, 21.92], [-9.62, 1.689, 18.956], [-11.541, 0.296, 17.8], [-9.534, 0.313, 23.354], [-11.458, 2.87, 17.803], [-9.619, 3.293, 23.272], [-11.14, 1.763, 20.979], [-9.58, -0.723, 20.051], [-7.866, -0.74, 21.811], [-6.242, 2.019, 18.98], [-7.854, 0.868, 17.299], [-6.17, 0.33, 23.233], [-8.119, 3.329, 17.607], [-6.237, 3.232, 23.302], [-7.9, 1.8, 20.77], [-6.252, -0.803, 20.009], [-0.033, 0.092, 15.459], [-2.274, 1.725, 15.446], [-2.42, -1.114, 15.45], [-4.552, 3.334, 15.451], [-4.694, 0.591, 15.475], [-4.872, -2.202, 15.475], [-5.085, -4.946, 15.452], [-6.976, 2.289, 15.531], [-7.14, -0.566, 15.527], [-7.31, -3.231, 15.486], [-7.512, -6.29, 15.589], [-9.454, 1.135, 15.47], [-9.626, -1.655, 15.455], [-9.927, -4.408, 15.547], [-10.065, -7.209, 15.446], [-12.06, -2.713, 15.474], [-12.285, -5.587, 15.426], [-14.539, -3.931, 15.466], [-7.684, 3.708, 13.401], [-3.149, 0.371, 13.401], [-3.338, -2.41, 13.401], [-5.416, 2.039, 13.401], [-5.605, -0.742, 13.401], [-5.794, -3.523, 13.401], [-12.786, -1.298, 13.401], [-7.873, 0.927, 13.401], [-8.062, -1.854, 13.401], [-8.251, -4.635, 13.401], [-8.44, -7.416, 13.401], [-10.329, -0.185, 13.401], [-10.518, -2.966, 13.401], [-10.707, -5.748, 13.401], [-10.896, -8.529, 13.401], [-12.974, -4.079, 13.401], [-13.163, -6.86, 13.401], [-15.431, -5.191, 13.401], [0.0, 0.0, 11.243], [-2.267, 1.669, 11.243], [-2.456, -1.112, 11.243], [-4.535, 3.337, 11.243], [-4.724, 0.556, 11.243], [-4.913, -2.225, 11.243], [-5.102, -5.006, 11.243], [-6.991, 2.225, 11.243], [-7.18, -0.556, 11.243], [-7.369, -3.337, 11.243], [-7.558, -6.118, 11.243], [-9.447, 1.112, 11.243], [-9.636, -1.669, 11.243], [-9.825, -4.45, 11.243], [-10.014, -7.231, 11.243], [-12.093, -2.781, 11.243], [-12.282, -5.562, 11.243], [-14.549, -3.894, 11.243], [-7.684, 3.708, 9.086], [-3.149, 0.371, 9.086], [-3.338, -2.41, 9.086], [-5.416, 2.039, 9.086], [-5.605, -0.742, 9.086], [-5.794, -3.523, 9.086], [-12.786, -1.298, 9.086], [-7.873, 0.927, 9.086], [-8.062, -1.854, 9.086], [-8.251, -4.635, 9.086], [-8.44, -7.416, 9.086], [-10.329, -0.185, 9.086], [-10.518, -2.966, 9.086], [-10.707, -5.748, 9.086], [-10.896, -8.529, 9.086], [-12.974, -4.079, 9.086], [-13.163, -6.86, 9.086], [-15.431, -5.191, 9.086], [0.0, 0.0, 7.031], [-2.267, 1.669, 7.031], [-2.456, -1.112, 7.031], [-4.535, 3.337, 7.031], [-4.724, 0.556, 7.031], [-4.913, -2.225, 7.031], [-5.102, -5.006, 7.031], [-6.991, 2.225, 7.031], [-7.18, -0.556, 7.031], [-7.369, -3.337, 7.031], [-7.558, -6.118, 7.031], [-9.447, 1.112, 7.031], [-9.636, -1.669, 7.031], [-9.825, -4.45, 7.031], [-10.014, -7.231, 7.031], [-12.093, -2.781, 7.031], [-12.282, -5.562, 7.031], [-14.549, -3.894, 7.031]]}}, {"contact_thickness": "6 planes", "contact_strains": [0.0389, -0.0134], "area_A2": 119.18, "weight": 0.5, "values": {"electron_barrier_eV": 0.074, "hole_barrier_eV": 1.041, "work_function_of_slab_underside_eV": 5.439, "vacuum_level_change_on_adding_sheet_eV": -0.54, "rigid_work_of_separation_J_per_m2": 3.142, "spacing_between_outer_planes_A": 2.161}, "largest_force_eV_per_A": 0.031, "structure_from_learned_potential": {"cell_A": [[-6.802, 5.006, 0.0], [-10.203, -10.012, 0.0], [0.0, 0.0, 32.56]], "symbols": ["Ti", "Ti", "S", "S", "S", "S", "S", "S", "Ti", "Ti", "S", "S", "S", "S", "S", "S", "Ti", "Ti", "S", "S", "S", "S", "S", "S", "Ti", "Ti", "S", "S", "S", "S", "S", "S", "Ti", "Ti", "S", "S", "S", "S", "S", "S", "Ti", "Ti", "S", "S", "S", "S", "S", "S", "Ti", "Ti", "S", "S", "S", "S", "S", "S", "Os", "Os", "Os", "Os", "Os", "Os", "Os", "Os", "Os", "Os", "Os", "Os", "Os", "Os", "Os", "Os", "Os", "Os", "Os", "Os", "Os", "Os", "Os", "Os", "Os", "Os", "Os", "Os", "Os", "Os", "Os", "Os", "Os", "Os", "Os", "Os", "Os", "Os", "Os", "Os", "Os", "Os", "Os", "Os", "Os", "Os", "Os", "Os", "Os", "Os", "Os", "Os", "Os", "Os", "Os", "Os", "Os", "Os", "Os", "Os", "Os", "Os", "Os", "Os", "Os", "Os", "Os", "Os", "Os", "Os", "Os", "Os", "Os", "Os", "Os", "Os", "Os", "Os", "Os", "Os", "Os", "Os", "Os", "Os", "Os", "Os", "Os", "Os", "Os", "Os", "Os", "Os", "Os", "Os", "Os", "Os", "Os", "Os", "Os", "Os", "Os", "Os", "Os", "Os", "Os", "Os", "Os", "Os"], "positions_A": [[-21.572, -5.813, 23.986], [-19.823, -3.295, 21.246], [-21.578, -4.466, 19.978], [-19.886, -4.807, 25.5], [-21.521, -1.924, 19.992], [-19.794, -1.878, 25.546], [-21.525, -3.309, 23.066], [-19.833, -5.814, 22.232], [-18.163, -5.834, 24.05], [-16.32, -3.397, 21.417], [-17.868, -4.643, 19.917], [-16.446, -4.844, 25.56], [-18.403, -2.089, 19.491], [-16.425, -1.86, 25.499], [-18.136, -3.346, 23.062], [-16.408, -5.818, 22.358], [-18.117, -0.863, 24.022], [-16.644, 1.73, 21.31], [-18.294, 0.702, 19.562], [-16.439, 0.183, 25.5], [-18.273, 3.079, 19.973], [-16.47, 3.15, 25.453], [-18.159, 1.677, 23.097], [-16.474, -0.848, 22.137], [-14.702, -5.859, 24.095], [-13.067, -3.322, 21.353], [-14.651, -4.703, 20.061], [-12.993, -4.844, 25.55], [-14.75, -2.384, 19.674], [-13.057, -1.814, 25.479], [-14.707, -3.345, 23.165], [-12.99, -5.834, 22.283], [-14.778, -0.813, 23.994], [-12.918, 1.651, 21.477], [-14.959, 0.398, 19.438], [-13.055, 0.223, 25.455], [-14.828, 3.107, 19.424], [-13.074, 3.162, 25.469], [-14.824, 1.69, 22.974], [-13.129, -0.805, 22.238], [-11.357, -0.818, 23.978], [-9.663, 1.672, 21.205], [-11.496, 0.352, 19.953], [-9.656, 0.182, 25.466], [-11.454, 2.828, 19.965], [-9.679, 3.168, 25.51], [-11.278, 1.673, 23.101], [-9.623, -0.817, 22.154], [-7.958, -0.834, 23.966], [-6.224, 1.822, 21.309], [-7.864, 0.824, 19.475], [-6.279, 0.196, 25.454], [-7.897, 3.19, 19.878], [-6.246, 3.129, 25.536], [-7.973, 1.693, 23.018], [-6.288, -0.826, 22.204], [-0.065, 0.088, 17.64], [-2.285, 1.726, 17.621], [-2.451, -1.108, 17.624], [-4.546, 3.319, 17.654], [-4.697, 0.575, 17.66], [-4.879, -2.211, 17.65], [-5.073, -4.946, 17.635], [-7.014, 2.291, 17.74], [-7.139, -0.558, 17.689], [-7.333, -3.319, 17.704], [-7.538, -6.115, 17.718], [-9.46, 1.121, 17.647], [-9.63, -1.65, 17.658], [-9.83, -4.427, 17.715], [-10.054, -7.213, 17.644], [-12.041, -2.757, 17.727], [-12.27, -5.596, 17.683], [-14.559, -3.916, 17.809], [-7.684, 3.708, 15.571], [-3.149, 0.371, 15.571], [-3.338, -2.41, 15.571], [-5.416, 2.039, 15.571], [-5.605, -0.742, 15.571], [-5.794, -3.523, 15.571], [-12.786, -1.298, 15.571], [-7.873, 0.927, 15.571], [-8.062, -1.854, 15.571], [-8.251, -4.635, 15.571], [-8.44, -7.416, 15.571], [-10.329, -0.185, 15.571], [-10.518, -2.966, 15.571], [-10.707, -5.748, 15.571], [-10.896, -8.529, 15.571], [-12.974, -4.079, 15.571], [-13.163, -6.86, 15.571], [-15.431, -5.191, 15.571], [0.0, 0.0, 13.4], [-2.267, 1.669, 13.4], [-2.456, -1.112, 13.4], [-4.535, 3.337, 13.4], [-4.724, 0.556, 13.4], [-4.913, -2.225, 13.4], [-5.102, -5.006, 13.4], [-6.991, 2.225, 13.4], [-7.18, -0.556, 13.4], [-7.369, -3.337, 13.4], [-7.558, -6.118, 13.4], [-9.447, 1.112, 13.4], [-9.636, -1.669, 13.4], [-9.825, -4.45, 13.4], [-10.014, -7.231, 13.4], [-12.093, -2.781, 13.4], [-12.282, -5.562, 13.4], [-14.549, -3.894, 13.4], [-7.684, 3.708, 11.251], [-3.149, 0.371, 11.251], [-3.338, -2.41, 11.251], [-5.416, 2.039, 11.251], [-5.605, -0.742, 11.251], [-5.794, -3.523, 11.251], [-12.786, -1.298, 11.251], [-7.873, 0.927, 11.251], [-8.062, -1.854, 11.251], [-8.251, -4.635, 11.251], [-8.44, -7.416, 11.251], [-10.329, -0.185, 11.251], [-10.518, -2.966, 11.251], [-10.707, -5.748, 11.251], [-10.896, -8.529, 11.251], [-12.974, -4.079, 11.251], [-13.163, -6.86, 11.251], [-15.431, -5.191, 11.251], [0.0, 0.0, 9.074], [-2.267, 1.669, 9.074], [-2.456, -1.112, 9.074], [-4.535, 3.337, 9.074], [-4.724, 0.556, 9.074], [-4.913, -2.225, 9.074], [-5.102, -5.006, 9.074], [-6.991, 2.225, 9.074], [-7.18, -0.556, 9.074], [-7.369, -3.337, 9.074], [-7.558, -6.118, 9.074], [-9.447, 1.112, 9.074], [-9.636, -1.669, 9.074], [-9.825, -4.45, 9.074], [-10.014, -7.231, 9.074], [-12.093, -2.781, 9.074], [-12.282, -5.562, 9.074], [-14.549, -3.894, 9.074], [-7.684, 3.708, 7.0], [-3.149, 0.371, 7.0], [-3.338, -2.41, 7.0], [-5.416, 2.039, 7.0], [-5.605, -0.742, 7.0], [-5.794, -3.523, 7.0], [-12.786, -1.298, 7.0], [-7.873, 0.927, 7.0], [-8.062, -1.854, 7.0], [-8.251, -4.635, 7.0], [-8.44, -7.416, 7.0], [-10.329, -0.185, 7.0], [-10.518, -2.966, 7.0], [-10.707, -5.748, 7.0], [-10.896, -8.529, 7.0], [-12.974, -4.079, 7.0], [-13.163, -6.86, 7.0], [-15.431, -5.191, 7.0]]}, "structure_after_dft": {"cell_A": [[-6.802, 5.006, 0.0], [-10.203, -10.012, 0.0], [0.0, 0.0, 32.56]], "symbols": ["Ti", "Ti", "S", "S", "S", "S", "S", "S", "Ti", "Ti", "S", "S", "S", "S", "S", "S", "Ti", "Ti", "S", "S", "S", "S", "S", "S", "Ti", "Ti", "S", "S", "S", "S", "S", "S", "Ti", "Ti", "S", "S", "S", "S", "S", "S", "Ti", "Ti", "S", "S", "S", "S", "S", "S", "Ti", "Ti", "S", "S", "S", "S", "S", "S", "Os", "Os", "Os", "Os", "Os", "Os", "Os", "Os", "Os", "Os", "Os", "Os", "Os", "Os", "Os", "Os", "Os", "Os", "Os", "Os", "Os", "Os", "Os", "Os", "Os", "Os", "Os", "Os", "Os", "Os", "Os", "Os", "Os", "Os", "Os", "Os", "Os", "Os", "Os", "Os", "Os", "Os", "Os", "Os", "Os", "Os", "Os", "Os", "Os", "Os", "Os", "Os", "Os", "Os", "Os", "Os", "Os", "Os", "Os", "Os", "Os", "Os", "Os", "Os", "Os", "Os", "Os", "Os", "Os", "Os", "Os", "Os", "Os", "Os", "Os", "Os", "Os", "Os", "Os", "Os", "Os", "Os", "Os", "Os", "Os", "Os", "Os", "Os", "Os", "Os", "Os", "Os", "Os", "Os", "Os", "Os", "Os", "Os", "Os", "Os", "Os", "Os", "Os", "Os", "Os", "Os", "Os", "Os"], "positions_A": [[-21.536, -5.713, 23.888], [-19.815, -3.172, 21.143], [-21.586, -4.38, 19.939], [-19.853, -4.69, 25.407], [-21.511, -1.696, 19.929], [-19.847, -1.816, 25.508], [-21.554, -3.199, 22.921], [-19.825, -5.705, 22.155], [-18.151, -5.721, 23.94], [-16.275, -3.243, 21.413], [-17.833, -4.519, 19.878], [-16.445, -4.742, 25.468], [-18.419, -1.937, 19.433], [-16.427, -1.785, 25.57], [-18.143, -3.226, 23.008], [-16.406, -5.694, 22.239], [-18.112, -0.778, 24.056], [-16.674, 1.878, 21.598], [-17.887, 0.67, 19.975], [-16.434, 0.258, 25.581], [-18.187, 3.016, 19.989], [-16.376, 3.276, 25.512], [-18.199, 1.784, 23.287], [-16.409, -0.735, 22.278], [-14.71, -5.77, 24.011], [-12.977, -3.258, 21.396], [-14.6, -4.405, 19.977], [-13.029, -4.784, 25.551], [-14.595, -2.072, 20.032], [-13.002, -1.697, 25.599], [-14.684, -3.259, 23.19], [-12.956, -5.732, 22.26], [-14.736, -0.73, 24.092], [-12.824, 1.701, 21.564], [-14.969, 0.352, 19.196], [-13.004, 0.34, 25.548], [-14.857, 3.09, 19.404], [-12.987, 3.295, 25.465], [-14.737, 1.766, 23.08], [-13.052, -0.72, 22.342], [-11.302, -0.707, 24.068], [-9.64, 1.716, 21.129], [-11.551, 0.295, 19.95], [-9.563, 0.31, 25.504], [-11.476, 2.876, 19.949], [-9.643, 3.287, 25.424], [-11.182, 1.758, 23.129], [-9.607, -0.72, 22.206], [-7.893, -0.743, 23.964], [-6.272, 2.009, 21.113], [-7.89, 0.854, 19.496], [-6.197, 0.326, 25.388], [-8.134, 3.336, 19.772], [-6.26, 3.232, 25.449], [-7.919, 1.803, 22.927], [-6.277, -0.805, 22.163], [-0.036, 0.077, 17.592], [-2.274, 1.72, 17.59], [-2.413, -1.13, 17.589], [-4.553, 3.328, 17.594], [-4.699, 0.586, 17.618], [-4.877, -2.207, 17.621], [-5.083, -4.958, 17.601], [-6.985, 2.268, 17.64], [-7.147, -0.577, 17.658], [-7.314, -3.237, 17.627], [-7.509, -6.301, 17.726], [-9.447, 1.134, 17.609], [-9.623, -1.658, 17.599], [-9.928, -4.408, 17.68], [-10.064, -7.217, 17.589], [-12.059, -2.72, 17.619], [-12.28, -5.595, 17.571], [-14.541, -3.935, 17.611], [-7.684, 3.708, 15.544], [-3.149, 0.371, 15.544], [-3.338, -2.41, 15.544], [-5.416, 2.039, 15.544], [-5.605, -0.742, 15.544], [-5.794, -3.523, 15.544], [-12.786, -1.298, 15.544], [-7.873, 0.927, 15.544], [-8.062, -1.854, 15.544], [-8.251, -4.635, 15.544], [-8.44, -7.416, 15.544], [-10.329, -0.185, 15.544], [-10.518, -2.966, 15.544], [-10.707, -5.748, 15.544], [-10.896, -8.529, 15.544], [-12.974, -4.079, 15.544], [-13.163, -6.86, 15.544], [-15.431, -5.191, 15.544], [0.0, 0.0, 13.411], [-2.267, 1.669, 13.411], [-2.456, -1.112, 13.411], [-4.535, 3.337, 13.411], [-4.724, 0.556, 13.411], [-4.913, -2.225, 13.411], [-5.102, -5.006, 13.411], [-6.991, 2.225, 13.411], [-7.18, -0.556, 13.411], [-7.369, -3.337, 13.411], [-7.558, -6.118, 13.411], [-9.447, 1.112, 13.411], [-9.636, -1.669, 13.411], [-9.825, -4.45, 13.411], [-10.014, -7.231, 13.411], [-12.093, -2.781, 13.411], [-12.282, -5.562, 13.411], [-14.549, -3.894, 13.411], [-7.684, 3.708, 11.234], [-3.149, 0.371, 11.234], [-3.338, -2.41, 11.234], [-5.416, 2.039, 11.234], [-5.605, -0.742, 11.234], [-5.794, -3.523, 11.234], [-12.786, -1.298, 11.234], [-7.873, 0.927, 11.234], [-8.062, -1.854, 11.234], [-8.251, -4.635, 11.234], [-8.44, -7.416, 11.234], [-10.329, -0.185, 11.234], [-10.518, -2.966, 11.234], [-10.707, -5.748, 11.234], [-10.896, -8.529, 11.234], [-12.974, -4.079, 11.234], [-13.163, -6.86, 11.234], [-15.431, -5.191, 11.234], [0.0, 0.0, 9.1], [-2.267, 1.669, 9.1], [-2.456, -1.112, 9.1], [-4.535, 3.337, 9.1], [-4.724, 0.556, 9.1], [-4.913, -2.225, 9.1], [-5.102, -5.006, 9.1], [-6.991, 2.225, 9.1], [-7.18, -0.556, 9.1], [-7.369, -3.337, 9.1], [-7.558, -6.118, 9.1], [-9.447, 1.112, 9.1], [-9.636, -1.669, 9.1], [-9.825, -4.45, 9.1], [-10.014, -7.231, 9.1], [-12.093, -2.781, 9.1], [-12.282, -5.562, 9.1], [-14.549, -3.894, 9.1], [-7.684, 3.708, 7.043], [-3.149, 0.371, 7.043], [-3.338, -2.41, 7.043], [-5.416, 2.039, 7.043], [-5.605, -0.742, 7.043], [-5.794, -3.523, 7.043], [-12.786, -1.298, 7.043], [-7.873, 0.927, 7.043], [-8.062, -1.854, 7.043], [-8.251, -4.635, 7.043], [-8.44, -7.416, 7.043], [-10.329, -0.185, 7.043], [-10.518, -2.966, 7.043], [-10.707, -5.748, 7.043], [-10.896, -8.529, 7.043], [-12.974, -4.079, 7.043], [-13.163, -6.86, 7.043], [-15.431, -5.191, 7.043]]}}], "notes_on_the_results": {"notes": ["in the first cell, the atoms of the sheet's lowest plane lie from 1.57 to 2.42 Å over the contact's top plane, and the barriers are means over places that differ by up to 0.36 eV", "in the second cell, the atoms of the sheet's lowest plane lie from 1.58 to 2.41 Å over the contact's top plane, and the barriers are means over places that differ by up to 0.34 eV", "in the slab's own method the sheet's conduction edge lies at −0.29 eV from the Fermi level, so with 0.1 eV of smearing electrons enter that band and hold the Fermi level there; the electron barrier uses HSE06's edge with its spin–orbit shift, which lies at +0.37 eV from that one", "a bond in the sheet has changed by over 10%, so the barriers only say where the free sheet's edges would lie"]}, "run_times": ["starting structure from the learned potential PET-MAD, 2 runs (146 to 164 atoms): 128 to 166 s each on 16 vCPUs (AMD EPYC, Intel Xeon).", "r²SCAN+rVV10 relaxation in our DFT code, 2 runs (146 to 164 atoms): 2,947 to 4,358 s each on 60 vCPUs (AMD EPYC, Intel Xeon).", "r²SCAN+rVV10 single point in our DFT code, 2 runs (146 to 164 atoms): 327 to 361 s each on 60 vCPUs (Intel Xeon).", "r²SCAN+rVV10 single points on the whole and its two parts in our DFT code, 2 runs (146 to 164 atoms): 217 to 464 s each on 60 vCPUs (AMD EPYC, Intel Xeon)."]}